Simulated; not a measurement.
{"formula": "Bi2TeO6", "space_group": "P2_1/c", "property": "point defect", "of": {"defect": "Ni on Te's site"}, "method": {"name": "r²SCAN supercell at one k-point, searched from several starting structures in PBEsol, corrected for its size, and set against HSE06's band edges", "program": "VASP 6.6.1, with our DFT code for the band edges and the permittivity, and pydefect 0.10.1 for the correction", "known_error": "Twenty-nine levels of Ti to Cu, nearly all in tetrahedral semiconductors, were 0.2 eV from measured ones on average, but both in gaps of over 3.5 eV were 0.8 too high; formation energies were 0.5 eV off for Schottky and Frenkel pairs, nearly all in halides, and a like calculation of neutral oxygen vacancies was 0.8 eV off."}, "notes": ["Charges from +2 to −5 were calculated, in a supercell of 72 atoms whose images lie 10.9 Å apart. There, at one mean-value k-point, away from Γ, VASP relaxed 35 defect structures with PBEsol, and then, with r²SCAN, the best at each charge that the defect held. A relaxation stops, often at its first step in the second functional, once it is predicted to gain under 4 meV more in the first or 8 meV in the second, and that gain is counted. One that runs out of steps may have up to 50 meV left. The size correction (after Kumagai and Oba) uses a static permittivity of 11.3 to 17.4 by axis.", "The band edges are HSE06's, by our DFT code, 4.9 eV apart. Aligned by the mean electrostatic potential, HSE06's valence-band top lies 0.60 eV below r²SCAN's, and its conduction-band bottom 0.28 eV above r²SCAN's, whose gap is 4.04 eV with the supercell's settings. These values leave out spin–orbit coupling, which narrows the ground state's gap by 0.40 eV. Unless it is said below, a deep level stays put while those edges move, so its depth changes by that edge's shift.", "Only the nearest neighbours are listed, so longer bonds may be left out.", "The remaining notes are on the crystal's structure and ground state.", "With spin–orbit coupling a gap in r²SCAN is usually too narrow, so it needn't be nearer the real one than the gap without."], "caution": "Some of these results are doubtful; see the notes after them.", "structure": {"cell": {"a": 5.453, "b": 6.813, "c": 9.426, "beta": 123.48}, "sites": [["Bi", "4e", 0.2901, 0.1055, 0.7693], ["Te", "2a", 0, 0, 0], ["O", "4e", 0.1354, 0.0913, 0.2248], ["O", "4e", 0.2648, 0.7799, 0.0977], ["O", "4e", 0.3117, 0.1455, 0.0067]], "relaxed_in": "r²SCAN", "starting_structure": "a calculated one from the Open Quantum Materials Database"}, "values": {"stable_charges": null, "transition_levels": null}, "ground_state": {"method": "r²SCAN", "program": "our DFT code", "energy_above_hull_meV_per_atom": 27, "magnetic_order": "none"}, "notes_on_the_results": {"notes": ["The defect's levels aren't settled, since at a charge of +2 the whole cell rearranged. Started from the same rearrangement, the perfect supercell gains nothing that matters in PBEsol, so the rearrangement is the defect's own, and reaches too far for this cell.", "The study goes on without counting those runs of the defect, so none of the numbers below is settled. That leaves no calculated state at a charge of +2, though one there may be stable. It may lie far lower, so any formation energy below may be far too high, and any charge beyond those that were calculated is a guess. As the Fermi level rises through the gap, the defect's charge goes from +1 to 0, then −1, then −2, then −3, then −4. (+1/0) lies 0.98 eV above the valence-band top and 3.93 eV below the conduction-band bottom. (0/−1) lies 1.48 eV above the valence-band top and 3.44 eV below the conduction-band bottom. (−1/−2) lies 1.63 eV above the valence-band top and 3.28 eV below the conduction-band bottom: its hole traps itself on a pair of O that were 3.80 Å apart. That comes from the closed shell's own orbital, counted from the band edge, which avoids the self-interaction that spreads such a carrier. This level moves with that edge, so HSE06's shift is no part of its depth. (−2/−3) lies 3.05 eV above the valence-band top and 1.87 eV below the conduction-band bottom. (−3/−4) lies 3.56 eV above the valence-band top and 1.36 eV below the conduction-band bottom.", "At a charge of −4, with two unpaired electrons and 82% of the atoms' spin on one Ni, it has 6 O at 2.01 to 2.20 Å, where Te had 6 O at 1.93 Å. At a charge of −3, with one unpaired electron and 72% of the atoms' spin on one Ni, it has 6 O at 1.87 to 2.20 Å, where Te had 6 O at 1.93 Å. At a charge of −2, it has 6 O at 1.86 to 1.90 Å, where Te had 6 O at 1.93 Å. At a charge of 0, it has 6 O at 1.84 to 1.89 Å, where Te had 6 O at 1.93 Å, and 2 O atoms have moved 0.7 to 0.8 Å off their sites, and two O have formed a bond of 1.44 Å. At a charge of +1, with one unpaired electron and 60% of the atoms' spin on one O and one Ni, it has 6 O at 1.80 to 1.89 Å, where Te had 6 O at 1.93 Å, and one O atom has moved 0.9 Å off its site, and two O have formed a bond of 1.43 Å. At a charge of −1 the defect has the trapped hole. It is shared by two O, which close from 3.80 to 3.64 Å and hold 44% and 24% of its orbital.", "Formation energy, not settled: 1.66 eV with the Fermi level in mid-gap (2.48 eV at the valence-band top and −6.48 eV at the conduction-band bottom), with chemical potentials, counted from the elements at 0 K, of −3.01 eV for Ni and −3.33 eV for Te, in equilibrium with solid TeO₃ from the Materials Project, solid Bi₆Te₂O₁₅, solid BiTeO₄ from the Materials Project and solid BiNiTeO₆ from Alexandria. By these energies the crystal can't form from O₂ at 1000 K and 1 bar (−1.10 eV for O), so, of the growths that its competing phases allow, the one that needs the least of that gas is taken, whether or not it is the best. Where the energy is below zero, the defect would form until it had moved the Fermi level. These energies put the crystal 3 meV per atom above its competing phases of other formulas, which is within the functional's error, so it is taken as level with them, which narrows the chemical potentials' range or fixes them.", "At a charge of −3 the defect can capture a hole from the valence-band top, which frees 3.05 eV. Its luminescence isn't settled, since its levels aren't, so these numbers are only for information. The atoms then move, by 4.4 amu^½ Å in mass-weighted distance, and give 1.09 eV to phonons, so the emission peaks at 1.96 eV. Of that relaxation, 0.18 eV is the correction for the cell's size, mostly for the ions' polarisation beyond it. The motion and its forces are only those within the cell. By the forces that set off that motion, the phonons' mean energy is 37 meV, and so the Huang–Rhys factor is 29. That makes the band 0.48 eV wide at half its height in the cold, and 0.61 eV at 300 K. The two states' parabolas cross 0.87 eV up, which is the classical barrier to capture without light. Any error in HSE06's gap passes into these energies.", "At a charge of +2, −4 and −5 at least one starting structure didn't settle, or rearranged the whole cell, and is left out. Where Ni has a partly filled d or f shell, its levels are less sure, since r²SCAN misplaces such a shell.", "These further numbers aren't settled. A state at a charge of +2 isn't counted, since the whole cell rearranged. If it is counted, then by r²SCAN's own states, at +2, +1, 0, −1, −2, −3, −4 and −5, without the trapped one, the uncounted state at a charge of +2 misses being stable by 0.50 eV. A carrier in a wide orbital is counted from its band edge there, and moves with it from r²SCAN to HSE06. The energy of so spread a hole depends on the cell. At its one k-point, the perfect crystal's highest filled level lies 0.00 eV below the valence-band top.", "The remaining notes are on the crystal's structure and ground state.", "The crystal's relaxation moved far from the starting structure.", "The crystal lies 27 meV per atom above another structure of this formula, one from our own calculations in space group P2_1/c too but with its atoms arranged differently.", "Another structure of this formula, one from the Materials Project in space group Cmce, lies 19 meV per atom below the crystal.", "Without spin–orbit coupling, a wide gap in r²SCAN of an oxide of Bi is typically within about 10% of the measured edge of absorption."]}, "run_times": {"this_property": ["Our DFT code, r²SCAN single point (18 atoms, 36 k-points): 10 s on 4 vCPUs (AMD EPYC).", "Our DFT code, HSE06 single point with band energies (18 atoms, 24 k-points, bands at 3 k-points): 87 s on 16 vCPUs (AMD EPYC).", "Our DFT code, r²SCAN single point with band energies (18 atoms, 72 k-points, bands at 4 k-points): 21 s on 4 vCPUs (AMD EPYC).", "Our DFT code, r²SCAN DFPT Γ-point phonons, permittivity and Born charges with their ground state (18 atoms, 36 k-points, further k-points of its own for the field's response): 46 s on 16 vCPUs (AMD EPYC).", "pydefect, finite-size charge corrections, 48 runs: 2 to 5 s each on 4 vCPUs, summing to 1.8 min.", "Its runs, timed or not, include those on the perfect crystal, and any on an element, but not those behind its hull of competing phases."]}}